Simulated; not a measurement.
{"step": "CH3CH2I* → CH3CHI* + H*", "covered_by": "PF3*, 3 in the cell, or 2.9 a nm²", "face": "Ir(111)", "about": "Part of a network of reactions for the thermal atomic layer deposition of Ir on itself. The slab was cut from the crystal at rev-vdW-DF2's lattice (a = 3.859 Å), and is 11.1 Å thick, with its lowest 67% of atoms held. In rev-vdW-DF2's tests of this slab with Cl, CO and an adatom, a finer k-mesh than the energies' moved an energy of adsorption by up to 0.02 eV (1.0%), a wider cell (where the site was the same) by 0.05 eV (2.3%), and more held layers by 0.06 eV (2.9%), where the percentages are of those energies' mean size.", "method": "Plane-wave PAW DFT in our DFT code. rev-vdW-DF2 made the structures and vibrations, from starts that learned potentials proposed, and r²SCAN+rVV10, optB88-vdW and RPBE are single points on those structures. optB88-vdW is close kin to rev-vdW-DF2, so their agreement shows little. RPBE has no dispersion, so it binds large fragments too weakly, to the slab and to each other. A star marks what is adsorbed. Energies are electronic, with no zero-point energy unless they say so. PET-MAD ran with D3 dispersion. The slab is Ir96, with its lowest 64 atoms held, in a cell of 1.03 nm² by 30 Å, with a dipole correction. Its k-mesh is 2×2 shifted for structures and 3×3 shifted for energies, which are extrapolated from a Gaussian smearing of 0.2 eV. Each energy had a search for lower electronic states. rev-vdW-DF2's also tested for a magnet, and the other methods have spin only where it found one. In a bond or a structure the slab's atoms are marked (s) and the layer's (l), and z is from the slab's highest atom under the layer alone. Atoms count as bonded within 1.22 times the sum of their covalent radii plus 0.1 Å, and hollows of different stacking aren't told apart. Wavenumbers are with the slab held still, so by the reduced mass the stretch of a bond to one of its atoms is too low, by up to about half where that atom is much the lighter. The layer is held still too, so the stretch of a heavy atom's bond to one of its light atoms can be several times too low. The layer's copies are spectators, and whatever the equation names is added to them. Every structure has that same count, which stay whole on the slab but are arranged anew, and its energy is taken against the layer alone, as its own search arranged it, which needn't be the lowest way. What is added can squeeze the spectators into the rest of a small cell, which can cost more than on a wide face at this coverage. Only a metal atom that is added, bare or in a complex, may bond to spectators, and not if one of its ligands is their like. Any other bond to one counts as another species, and so as another step. Whether such a layer would form, or last at a process's temperature, isn't tested here. Each reactant and product is at its lowest found, in a cell of its own with the whole layer.", "the_layer_alone_in_rev-vdW-DF2": {"copies_by_their_bonds": {"P to 1 Ir": 3}}, "search": "The learned potential PET-MAD began 18 scans and 40 guesses with the bonds half made, tried tops in 96 further arrangements of the spectators, and refined the lowest. DFT tried 2 of its lowest paths, and a lower one may exist. Moves between sites, of the spectators too, are taken to be faster than the step.", "known_errors": ["Against 15 barriers of small molecules on Ru, Rh, Ir and NiAl, derived from measurements (three are those of functionals that match molecular beams, one of them RPBE), the mean absolute error was 0.41 eV (46% of the mean size) in rev-vdW-DF2, 0.50 (55%) in r²SCAN+rVV10, 0.35 (39%) in optB88-vdW and 0.16 (18%) in RPBE. On average rev-vdW-DF2 put the 7 from the gas 0.56 eV (77%) too low, the 5 splittings on the surface 0.29 eV (31%) too low and the 3 recombinations 0.28 eV (22%) too high. In rev-vdW-DF2, 29 differences between them of over 0.2 eV (0.87 on average) were 58% off, and 86% had the right sign. So rev-vdW-DF2 missed our pass mark (0.2 eV and 25%, with differences under 50% off and 85% right in sign). RPBE met it. Trends between faces are barely tested. No measured case had a halogen, a precursor or a large ligand, or was on Mo or a silicide.", "That check is of clean faces. Among spectators only two values were checked, water's binding among O on Ru and CO's barrier to burning among O on Rh (with 0.44 of a layer, against the measured 0.5), and the mean absolute error was 0.18 eV (20% of the mean size) in rev-vdW-DF2, 0.33 (37%) in r²SCAN+rVV10, 0.18 (21%) in optB88-vdW and 0.27 (30%) in RPBE. These are too few for a pass.", "A lower arrangement may exist. A fragment that is no step's reactant has seldom had such a start.", "Of 161 random states and tops on covered faces, a search twice as long from another seed found one lower by over 0.1 eV for 29 (18%), by 1.12 eV at most, and only a higher one for 25. It found one for 1 of the 2 that had none.", "In 14 random cases with no spin in the narrower cells, VASP's r²SCAN+rVV10 gave the saddles' heights over their two ends within 0.008 eV of this program's on average (1.0% of their mean size), and 0.04 eV at worst."], "outcome": "The top is a saddle that was converged on DFT's forces, with a negative curvature along its mode. DFT relaxations from its two sides gave the structures before and after it. Those could stop at 0.05 eV/Å, so either may be a shelf and no true minimum.", "top_above_the_reactants_eV": {"covered": {"rev-vdW-DF2": 0.99, "r²SCAN+rVV10": 0.92, "optB88-vdW": 1.1, "RPBE": 1.48, "range": "0.56 eV, 50% of their mean size (0.18 eV without RPBE)"}, "clean": {"rev-vdW-DF2": 0.8, "r²SCAN+rVV10": 0.77, "optB88-vdW": 0.83, "RPBE": 0.98}}, "top_above_the_free_molecule_eV": {"covered": {"rev-vdW-DF2": -0.25, "r²SCAN+rVV10": -0.48, "optB88-vdW": -0.24, "RPBE": 1.22, "range": "1.70 eV, 311% of their mean size (0.24 eV without RPBE)", "signs": "differ, but only by RPBE's"}, "clean": {"rev-vdW-DF2": -0.37, "r²SCAN+rVV10": -0.64, "optB88-vdW": -0.3, "RPBE": 0.83}}, "top_above_the_products_eV": {"covered": {"rev-vdW-DF2": 0.81, "r²SCAN+rVV10": 0.86, "optB88-vdW": 0.82, "RPBE": 0.65, "range": "0.21 eV, 27% of their mean size (0.05 eV without RPBE)"}}, "reaction_energy_eV": {"covered": {"rev-vdW-DF2": 0.19, "r²SCAN+rVV10": 0.07, "optB88-vdW": 0.28, "RPBE": 0.83, "range": "0.76 eV, 222% of their mean size (0.21 eV without RPBE)", "signs": "agree"}}, "rise_of_the_top_from_the_clean_face_eV": {"rev-vdW-DF2": 0.12, "r²SCAN+rVV10": 0.16, "optB88-vdW": 0.06, "RPBE": 0.39, "range": "0.33 eV, 181% of their mean size (0.10 eV without RPBE)", "signs": "agree"}, "rates": {"about": "By transition-state theory, at kT/h over the highest in free energy of the top and the two sides, with no tunnelling, diffusion or count of equivalent paths. Where two fragments meet, a constant is per site, and is to be multiplied by both coverages. The adsorbate's atoms vibrate harmonically on a rigid slab, with imaginary modes and those under 50 cm⁻¹ raised to that, which understates the entropy of what is loosely bound. They leave out the layer's own vibrations and the entropy of its arrangements.", "°C": [200, 300, 400], "forward": {"rev-vdW-DF2_zero_point_change_to_the_top_eV": -0.13, "rev-vdW-DF2_prefactor_over_the_top_at_300_°C_per_s": "7.7e+11", "log10_rate_constant_per_s": {"rev-vdW-DF2": [2.7, 4.3, 5.5], "r²SCAN+rVV10": [3.4, 4.9, 6.0], "optB88-vdW": [1.5, 3.4, 4.7], "RPBE": [-2.5, 0.0, 1.8], "range": [5.9, 4.9, 4.2], "range_without_RPBE": [1.9, 1.5, 1.3]}}, "backward": {"rev-vdW-DF2_zero_point_change_to_the_top_eV": 0.0, "rev-vdW-DF2_prefactor_over_the_top_at_300_°C_per_s": "8.8e+12", "log10_rate_constant_per_s": {"rev-vdW-DF2": [4.3, 5.9, 6.9], "r²SCAN+rVV10": [3.8, 5.4, 6.6], "optB88-vdW": [4.3, 5.8, 6.9], "RPBE": [6.1, 7.3, 8.1], "range": [2.3, 1.9, 1.5], "range_without_RPBE": [0.5, 0.5, 0.3]}}, "from_the_gas": {"about": "Of an ideal gas that is trapped at every collision, and then either leaves or takes this step, on 15 sites a nm². It assumes a free way to where the path begins, which may be a ready hole in the layer, so the real chance may be orders of magnitude lower.", "collisions_per_site_and_s_at_10_Pa": [6500.0, 5900.0, 5400.0], "log10_chance_per_collision_if_the_way_in_is_free": {"rev-vdW-DF2": [-1.2, -1.6, -1.9], "r²SCAN+rVV10": [0.0, -0.1, -0.4], "optB88-vdW": [-1.2, -1.7, -2.0], "RPBE": [-16.8, -14.5, -12.9], "range": [16.8, 14.4, 12.5], "range_without_RPBE": [1.2, 1.6, 1.6]}}}, "in_rev-vdW-DF2": {"apart": {"CH3CH2I*": "I to 1 Ir", "CH3CHI*": "C to 1 Ir; I to 1 Ir", "H*": "H to 1 Ir"}, "along_the_path": {"before": {"eV_against_the_top_on_the_structures_mesh": -0.83, "parting_C5–H6_Å": 1.1, "bonded": "I to 2 Ir"}, "top": {"eV_against_the_top_on_the_structures_mesh": 0.0, "parting_C5–H6_Å": 1.31, "bonded": "C to 1 Ir; H to 1 Ir; I to 1 Ir"}, "after": {"eV_against_the_top_on_the_structures_mesh": -1.22, "parting_C5–H6_Å": 3.24, "bonded": "C to 1 Ir; H to 2 Ir; I to 3 Ir"}}, "at_the_top": {"bonds_to_the_slab_Å": {"C5–Ir(s)": [2.38], "H6–Ir(s)": [1.69], "I8–Ir(s)": [2.65]}, "own_bonds_Å": {"C1–H2": 1.1, "C1–H3": 1.1, "C1–H4": 1.1, "C1–C5": 1.51, "C5–H6": 1.31, "C5–H7": 1.1, "C5–I8": 2.22}, "bader_charge_e": 0.32, "bader_charges_e": {"C1": 0.03, "H2": 0.03, "H3": 0.02, "H4": 0.05, "C5": -0.24, "H6": 0.06, "H7": 0.08, "I8": 0.3}, "work_function_eV": {"the_layer_alone": 5.55, "with_it": 4.8}, "wavenumbers_cm-1": "379i 29 78 83 115 139 232 270 419 491 861 938 1010 1042 1116 1202 1356 1411 1421 1802 2935 2974 3003 3009", "to_the_nearest_spectators_Å": ["I8–F(l) 3.64", "I8–P(l) 3.66", "I8–F(l) 3.87"], "structure_Å": "C1 0.00 0.00 3.03; H2 0.46 0.89 2.58; H3 0.32 -0.06 4.09; H4 -1.09 0.14 3.01; C5 0.36 -1.26 2.28; H6 -0.54 -1.35 1.34; H7 0.02 -2.18 2.77; I8 2.56 -1.59 2.41; Ir(s) 0.35 -1.24 -0.10; Ir(s) 3.09 -1.25 -0.16; F(l) 1.96 -5.15 2.92; P(l) 6.19 -1.21 2.13; F(l) 3.20 2.18 2.97"}}, "notes": ["Past the top further bonds part, to give CH3CH* + H* + I*, so the path doesn't end at the equation's products."], "doubts": ["The barrier to getting through the layer from the gas has no estimate here, and may be what limits this step.", "Some of these results are doubtful; see the notes after them."], "notes_on_the_results": {"doubts": ["In rev-vdW-DF2 3 of 4 starts of CH3CHI* didn't stay as they were. The lowest of those became CH3CH* + I*, 0.70 eV below the given state, which may be short-lived."]}, "run_times": ["a search for a fragment's layers with the learned potential PET-MAD (128 atoms): 2,328 s on 16 vCPUs (AMD EPYC).", "anneals by molecular dynamics, and relaxations with a learned potential, and not DFT (108 atoms): 124 s on one shared H100.", "relaxations with a learned potential, and not DFT (108 atoms): 2 s on one shared H100.", "rev-vdW-DF2 relaxation of a slab in our DFT code, 5 runs (108 atoms): 72 to 318 s each on 16 vCPUs (AMD EPYC).", "rev-vdW-DF2 single point on a slab in our DFT code, with a search for lower electronic states, 4 runs (108 to 116 atoms): 66 to 1,950 s each on 16 vCPUs (AMD EPYC, Intel Xeon).", "a search for a fragment's poses with the learned potential PET-MAD (104 atoms): 431 s on 16 vCPUs (AMD EPYC).", "a search for a step's saddles with the learned potential PET-MAD, 2 runs (104 to 116 atoms): 2,340 to 2,778 s each on 16 vCPUs (AMD EPYC, Intel Xeon).", "a search for a fragment's poses among spectators with the learned potential PET-MAD (116 atoms): 560 s on 16 vCPUs (Intel Xeon).", "rev-vdW-DF2 search for a saddle and its ends in our DFT code, with the learned potential PET-MAD choosing the steps (116 atoms): 1,956 s on 16 vCPUs (AMD EPYC).", "r²SCAN+rVV10 single point on a slab in our DFT code, with a search for lower electronic states, 2 runs (108 to 116 atoms): 286 to 377 s each on 16 vCPUs (AMD EPYC, Intel Xeon).", "optB88-vdW single point on a slab in our DFT code, with a search for lower electronic states, 2 runs (108 to 116 atoms): 108 to 170 s each on 16 vCPUs (AMD EPYC, Intel Xeon).", "RPBE single point on a slab in our DFT code, with a search for lower electronic states, 2 runs (108 to 116 atoms): 60 to 84 s each on 16 vCPUs (AMD EPYC).", "rev-vdW-DF2 force constants of an adsorbate by finite differences in our DFT code, 2 runs (116 atoms): 852 to 1,068 s each on 16 vCPUs (AMD EPYC)."]}